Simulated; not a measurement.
{"formula": "Zr3TiZn8", "space_group": "P3m1", "property": "magnetic ground state among collinear orders", "method": {"name": "r²SCAN", "program": "dft", "known_error": "On metals with no moment on V to Ni or in an f shell in our tests, it told rightly whether a magnet has a net moment or is an antiferromagnet in 4 of 7, gave moments to 7 of 18 that have no magnetic order, and made weak magnets' moments several times too large. Its competing phases and elements may have used any of our builds. Put on one zero, their energies agreed within 0.13 meV per atom in nine of ten, but about one magnetic run in fifty ended in another state."}, "notes": ["The moments are spins alone, and a site's is that within a sphere whose radius is about 0.4 of its atom's shortest bond.", "A label such as Zr1 counts that element's sites, in the structure's order.", "r²SCAN can give a metal moments that are too large, or that the real one lacks, and can choose the wrong order."], "caution": "Some of these results are doubtful; see the notes after them.", "structure": {"cell": {"a": 5.179, "c": 8.34}, "sites": [["Zr", "1a", 0, 0, 0], ["Zr", "1a", 0, 0, 0.3718], ["Zr", "1b", "1/3", "2/3", 0.5094], ["Ti", "1b", "1/3", "2/3", 0.8724], ["Zn", "1c", "2/3", "1/3", 0.44], ["Zn", "1c", "2/3", "1/3", 0.939], ["Zn", "3d", 0.4952, 0.5048, 0.1868], ["Zn", "3d", 0.8374, 0.1626, 0.6908]], "relaxed_in": "r²SCAN", "starting_structure": "a calculated one from the Alexandria database"}, "values": {"magnetic_order": "ferromagnetic", "kind_of_order_is_decided_in_this_method": true, "net_moment_μB_per_formula_unit": 4.72, "magnetisation_T": 0.28, "site_moments_μB": {"Zr1": 0.56, "Zr2": 0.68, "Zr3": 0.62, "Ti": 1.37}, "spin_polarisation_at_fermi_level_percent": -15, "list_of_orders": [{"order": "parallel spins", "energy_meV_per_magnetic_atom": 0}, {"order": "spins opposed in all of the Ti–Zr3 pairs at 3.03 Å, none of the Zr1–Zr2 pairs at 3.10 Å, none of the Ti–Zr1 pairs at 3.17 Å, half of the Ti–Zr2 pairs at 5.13 Å and none of the Ti–Zr1 pairs at 6.07 Å", "energy_meV_per_magnetic_atom": 23}, {"order": "spins opposed in none of the Ti–Zr3 pairs at 3.03 Å, all of the Zr1–Zr2 pairs at 3.10 Å, none of the Ti–Zr1 pairs at 3.17 Å, half of the Ti–Zr2 pairs at 5.13 Å and none of the Ti–Zr1 pairs at 6.07 Å (0.2 to 0.6 μB on Zr)", "energy_meV_per_magnetic_atom": 66}]}, "ground_state": {"method": "r²SCAN", "program": "dft", "energy_above_hull_meV_per_atom": 8}, "notes_on_the_results": {"notes": ["By their coarse meshes of k-points, the list's energies can be several meV off.", "The polarisation is averaged over about 0.1 eV, and is negative since it favours the minority spin.", "Another structure of this formula, one from the Materials Project in space group R3m, lies 6 meV per atom below the crystal.", "This is the lowest state found from 34 collinear starts. The list's distances and energies, per Ti, are from rougher runs with fewer k-points, on the structure relaxed from parallel spins. With the two compared states relaxed and with the full k-points, the best other state lies 21 meV per Ti higher. Most of the moment lies outside the spheres of the atoms that count as magnetic, so these energies aren't couplings between those atoms' spins. The list leaves out further states, from +94 up."]}}